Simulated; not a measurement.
{"formula": "MgHgO2", "space_group": "R-3m", "property": "point defect", "of": {"defect": "Li on Hg's site"}, "method": {"name": "HSE06 supercell at one k-point, with the atoms held where r²SCAN left them after a search in PBEsol, and corrected for its size", "program": "VASP 6.6.1, with our DFT code for the band gap and the permittivities, and pydefect 0.10.1 for the correction", "known_error": "Only two deep acceptors' levels were checked, which were 0.06 and 0.13 eV deeper than measured; it binds localised holes less deeply than our study in r²SCAN, by up to 2 eV in the widest gaps."}, "notes": ["Charges from +1 to −1 were calculated, in a supercell of 64 atoms whose images lie 9.5 Å apart. There, at one mean-value k-point, away from Γ, VASP relaxed nine defect structures with PBEsol, and then, with r²SCAN, the best at each charge that the defect held. A relaxation stops, often at its first step in the second functional, once it is predicted to gain under 4 meV more in the first or 8 meV in the second, and that gain is counted. One that runs out of steps may have up to 50 meV left. The size correction (after Kumagai and Oba) uses a static permittivity of 7.3 to 9.9 by axis.", "The remaining notes are on the crystal's structure and ground state.", "The gap in r²SCAN is typically 20 to 30% too narrow, by our tests.", "With spin–orbit coupling a gap in r²SCAN is usually too narrow, so it needn't be nearer the real one than the gap without."], "caution": "Some of these results are doubtful; see the notes after them.", "values": {"stable_charges": null, "transition_levels": null}, "structure": {"cell": {"a": 3.199, "c": 18.042}, "sites": [["Mg", "3a", 0, 0, 0], ["Hg", "3b", 0, 0, 0.5], ["O", "6c", 0, 0, 0.3905]], "relaxed_in": "r²SCAN", "starting_structure": "a calculated one, made by putting other elements into a structure from the Materials Project or the Crystallography Open Database and relaxing it with the learned potential PET-OMat"}, "ground_state": {"method": "r²SCAN", "program": "our DFT code", "energy_above_hull_meV_per_atom": 0, "magnetic_order": "none"}, "notes_on_the_results": {"notes": ["VASP then ran HSE06 on three of the defect's structures and on the perfect cell, with the atoms held. Those are the states that were stable in r²SCAN or might become so, and the hybrid hasn't tested any other charge. The valence-band top is the perfect cell's highest level, moved by r²SCAN's step from its k-point to the true top, and the gap of 3.2 eV is HSE06's by our DFT code. These values leave out spin–orbit coupling, which narrows the ground state's gap by 0.13 eV.", "Its levels in HSE06 aren't settled, since not every run finished soundly.", "Counting from the valence-band top, the study from r²SCAN's energies, in the same gap, has (0/−1) at 1.16 eV. That study's energy at a charge of 0 isn't plain r²SCAN's, whose self-interaction tends to spread a carrier. The trapped hole's energy is taken from its orbital, as calculated in the same structure without that carrier.", "These further numbers aren't settled. By HSE06's own states, at 0 and −1, (0/−1) lies 1.06 eV above the valence-band top."]}, "run_times": {"this_property": ["Our DFT code, r²SCAN single point (4 atoms, 196 k-points): 3 s on 4 vCPUs (AMD EPYC 9R45).", "Our DFT code, HSE06 single point with band energies (4 atoms, 196 k-points, bands at 3 k-points): 15 s on 16 vCPUs (Intel Xeon).", "Our DFT code, r²SCAN single point with band energies (4 atoms, 432 k-points, bands at 4 k-points): 4 s on 4 vCPUs (Intel Xeon 6975P-C).", "Our DFT code, r²SCAN DFPT Γ-point phonons, permittivity and Born charges with their ground state (4 atoms, 338 k-points, further k-points of its own for the field's response): 25 s on 4 vCPUs (Intel Xeon 6975P-C).", "pydefect, finite-size charge corrections, 13 runs: 2 to 4 s each on 4 vCPUs (AMD EPYC), summing to 38 s.", "Its runs, timed or not, include those on the perfect crystal, and the semilocal search for the defect's structures."]}}